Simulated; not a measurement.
{"subject": "InGaZnO₄ with Se on 11.1% of the Ga sites (1.4×10²¹ cm⁻³)", "series": ["Dopants on 11.1% of the Ga sites of InGaZnO₄ (1.4×10²¹ cm⁻³)", "Se on Ga in InGaZnO₄"], "host": {"name": "InGaZnO₄", "space_group": "R3m", "conventional_vectors_ang": {"a": [-1.655, 2.867, 0.0], "b": [3.311, 0.0, 0.0], "c": [0.0, 0.0, -25.765]}, "about": "Its lattice was relaxed beforehand in our DFT code, with r²SCAN. It's a crystal with its Ga and Zn in separate layers. Real IGZO has those mixed, and in transistors is mostly amorphous.", "conduction_edge_at": "Γ", "valence_edge_at": "0.33 of the way from Γ to Z"}, "cell": {"about": "One neutral dopant in a periodic cell with the undoped lattice, so the dopants form an ordered array, all of them substitutional, with no pairs, clusters or compensating defects. It doesn't show whether so much can be dissolved, or how much of it would be active in a real sample. In particular, one neutral dopant can't form a negative DX centre by taking another's electron.", "formula": "Zn9In9Ga8O36Se", "nearest_dopants_apart_ang": 9.9, "vectors_ang": [[-4.966, 8.601, 0.0], [9.932, 0.0, 0.0], [4.966, -0.956, -8.588]]}, "structure": {"method": "r²SCAN in VASP 6.6.1 (our patched build), on a k-mesh of 3×3×3, through Γ, with our own optimiser. PBEsol first relaxed 6 starts with no symmetry in a cell of 63 atoms: the dopant on its site, with its neighbours moved out or in, with a bond broken in either of two ways, and shaken. r²SCAN then relaxed the lowest few there, each with the symmetry that it nearly had, and the best once more with no symmetry and a bond stretched. That search was repeated in a cell of 28 atoms, where free electrons cost more, and its best form, if new, was tried too. A form with less symmetry is taken only if it's lower by about 0.03 eV. In r²SCAN, a dopant whose valence differs from the replaced atom's began with a moment, and unless one is given lost it, or was lower without it. A hybrid's own relaxation, which wasn't run, might trap a carrier that this leaves free.", "known_error": "The search can miss a lower form for a dopant with two or more spare electrons. ", "site": "Ga site, beside 5 O", "point_group": "m", "dopant's_move_ang": 0.42, "bonds_ang": ["O 1.951", "O 1.968", "O 1.968", "O 2.104", "O 2.457"], "moment_bohr_magnetons": 1.0, "the_replaced_atom's_bonds_ang": ["O 1.911", "O 1.911", "O 1.911", "O 1.954", "O 1.971"], "atoms_near_the_dopant_ang": ["Se 0.000 0.000 0.000", "O 0.000 -0.266 -1.933", "O -1.877 0.591 0.023", "O 1.877 0.591 0.023", "O 0.000 -0.335 2.077", "O 0.000 -2.456 -0.057", "Ga -1.676 2.496 0.074", "Ga 1.676 2.496 0.074", "Zn -1.765 0.591 -2.493", "Zn 1.765 0.591 -2.493", "Zn 0.000 -2.325 -2.358", "O 0.000 3.413 0.077", "Ga 3.389 -0.473 0.085", "Ga -3.389 -0.473 0.085", "O -1.655 2.473 -1.897", "O 1.655 2.473 -1.897", "O -1.653 2.453 2.023", "O 1.653 2.453 2.023", "In -1.669 0.557 3.126", "In 1.669 0.557 3.126", "Ga 1.652 -3.280 0.067", "Ga -1.652 -3.280 0.067", "In 0.000 -2.310 3.058", "O 3.338 -0.451 -1.921", "O -3.338 -0.451 -1.921", "O 3.331 -0.430 2.052", "O -3.331 -0.430 2.052", "O 3.326 -2.351 0.061", "O -3.326 -2.351 0.061", "O 1.696 -3.283 -1.926", "O -1.696 -3.283 -1.926", "O 1.666 -3.258 2.028", "O -1.666 -3.258 2.028"], "other_forms": [{"energy_over_it_eV": 0.14, "site": "Ga site, beside 5 O", "point_group": "m", "dopant's_move_ang": 0.32, "bonds_ang": ["O 1.840", "O 1.953", "O 2.100", "O 2.288", "O 2.288"], "moment_bohr_magnetons": 1.0}, {"energy_over_it_eV": 0.26, "site": "Ga site, beside 5 O", "point_group": "1", "keeps_the_site's_symmetry": false, "dopant's_move_ang": 0.45, "bonds_ang": ["O 1.951", "O 1.953", "O 1.975", "O 2.106", "O 2.477"]}], "notes": ["This cell's shape keeps only a mirror of the crystal's symmetry.", "Another site or form lies close, and the other methods might prefer it."]}, "lattice_strain": {"method": "r²SCAN in VASP 6.6.1 (our patched build): the doped cell's stress, less the undoped cell's and corrected for the plane waves' cutoff and the forces left on its atoms, over the host's stiffness. This is the strain that would free the cell, to first order, averaged over the dopant's orientations. It includes the free carriers' own effect. The bands below are at the undoped lattice, and the gap's further change is the undoped host's under this strain, in r²SCAN.", "known_error": "Against measured lattices, for 17 dopants in Si, Ge, diamond, GaAs, GaSb and two oxides, the median error in the strain over the dopants' density was 0.25 Å³, or 9%, with every sign right, which passed our check. In those oxides, Nb's in SrTiO₃ was 1% too large, and Sn's in In₂O₃ 37% too small. It has no layered host.", "mean_linear_strain_percent": 0.388, "by_axis_percent": {"across c": 0.671, "along c": -0.177}, "linear_strain_over_the_dopants'_density_ang3": 2.85, "gap's_further_change_eV": -0.031}, "bands": {"method": "Each method is a self-consistent run in VASP 6.6.1 (our patched build) on the structure above, with a Gaussian smearing of 0.08 eV and no spin–orbit coupling. Our own script unfolds its orbitals by projecting them on the host's Bloch states. A doped cell's band edge is where most of the weight of the host's edge state has gone, so the dopant's own states may lie in the gap beyond it. Where the dopant splits degenerate states, an edge or valley is the mean of those that fold onto one k-point of the cell. Changes are from the same cell with no dopant, and an edge's own shift is against the mean potential at the cores of the host's atoms beyond the dopant's neighbours. A share on an atom is that of the weight within all the atoms' spheres. Carriers count as free where over half of their orbital (or 35%, if that gives a whole number of them) lies on the host's few states nearest the edge, or nearly all on its nearest dozen, and the edge itself holds some. Two filled orbitals that share one such state evenly count as one. The plane waves reach 430 eV, with the PAW files Ga_d_GW, In_d_GW, O_GW, Se_GW and Zn_GW. The array folds host states near the conduction edge onto each other, and the dopant's self-consistent potential mixes them. The scattering potential is the root-mean-square matrix element between those that first become nearly level, about 1.51 eV from the edge and 0.73 Å⁻¹ apart, times the cell's volume. Where a second band is nearly level at the same wavevector, the mean includes the element with it too, which may be zero by symmetry. In the Born approximation the rate of scattering between them goes as its square. It isn't a mobility, and says nothing of scattering between other states. It's left out where the dopant mixes them strongly with further levels. Levels are from the doped cell's valence edge, and their ranges are over the k-points that were run. The dopant's own are the states with over a quarter of their weight on it, within the energies that were looked at.", "known_error": "Which of a dopant's carriers are bound, and its own levels, weren't checked against measurements, and one dopant in a cell can't be a mixture of charge states. Mo on 6.25% of In₂O₃'s In sites has no free electrons here in HSE06, though measured Mo-doped films have 2 to 5×10²⁰ cm⁻³. In our tests on F in ZnO and Al in Si, a cutoff of 620 eV with finer grids moved the meta-GGAs' change of gap, Fermi level and mass by at most 1%. For Al in 54 atoms of Si, a finer k-mesh moved HSE06's by 3%, 1% and under 1%. The array's shape matters. For 147 dopants in two shapes of cell, scaled to one concentration, r²SCAN's change of gap differed by a median of 0.012 eV (28% of it), and for one in ten by over 0.04 eV, or more than its own size. ", "HSE06, a screened hybrid": {"k_mesh": "2×2×2, shifted off Γ", "spin": "It was started with a moment, and the array's moments are all parallel. An edge's level is the two spins' mean.", "outcome": "It gives no free carriers.", "moment_bohr_magnetons": {"cell": 1.0, "in_the_dopant's_sphere": 0.45, "in_its_neighbours'": 0.26}, "undoped_gap_eV": 2.995, "gap_change_eV": 0.358, "conduction_edge": {"shift_eV": 0.356, "weight_kept_percent": 80, "on_the_dopant_percent": 2.8, "split_in_the_minority_spin_between": [{"shift_eV": -2.704, "weight_percent": 15}, {"shift_eV": 0.367, "weight_percent": 80}], "minority_spin_over_majority_eV": 0.022}, "valence_edge": {"shift_eV": -0.002, "weight_kept_percent": 72, "on_the_dopant_percent": 0.2, "split_in_the_minority_spin_between": [{"shift_eV": -0.1, "weight_percent": 18}, {"shift_eV": 0.007, "weight_percent": 72}], "minority_spin_over_majority_eV": 0.018}, "gap_between_the_cell's_filled_and_empty_bands_at_the_k_points_run_eV": 1.99, "conduction_band_at_the_level_that_one_electron_for_each_dopant_would_reach": {"slope_over_the_undoped_band's": 0.95, "with_only_the_seven_nearest_put_down_to_the_array": 0.94, "with_the_array's_own_slowing": 0.85, "weight_kept_percent": 85, "on_the_dopant_percent": 2.5, "mostly_in_its_shell": "p", "on_the_replaced_atom_when_undoped_percent": 1.8}, "scattering_potential_for_electrons_eV_ang3": 100.0, "impurity_bands_in_the_gap": [{"spin": "majority", "mean_eV": 0.21, "range_eV": [0.02, 0.24], "filled_percent": 100, "on_the_dopant_percent": 14, "on_its_neighbours_percent": 54, "can_hold_electrons": 1}, {"spin": "minority", "mean_eV": 0.51, "range_eV": [0.29, 0.56], "filled_percent": 100, "on_the_dopant_percent": 17, "on_its_neighbours_percent": 59, "can_hold_electrons": 1}, {"spin": "majority", "mean_eV": 1.13, "range_eV": [1.1, 1.17], "filled_percent": 100, "on_the_dopant_percent": 44, "on_its_neighbours_percent": 37, "can_hold_electrons": 1}, {"spin": "minority", "mean_eV": 3.21, "range_eV": [3.16, 3.24], "filled_percent": 0, "on_the_dopant_percent": 53, "on_its_neighbours_percent": 29, "can_hold_electrons": 1}], "dopant's_own_levels": [{"shell": "p", "spin": "majority", "range_at_its_few_k_points_eV": [1.12, 1.14], "on_the_dopant_percent": 44}, {"shell": "p", "spin": "minority", "range_at_its_few_k_points_eV": [3.19, 3.24], "on_the_dopant_percent": 53}, {"shell": "p", "spin": "majority", "range_at_its_few_k_points_eV": [5.57, 5.67], "on_the_dopant_percent": 40}, {"shell": "p", "spin": "minority", "range_at_its_few_k_points_eV": [5.78, 5.94], "on_the_dopant_percent": 36}], "energies_looked_at_eV": [-1.1, 6.9], "notes": ["The cell's own gap is narrower than that between these edges, since other states lie between them.", "Its k-mesh is too coarse to give a wide band's mean level or filling, and may part one such band into several entries."]}, "r²SCAN, a meta-GGA": {"k_mesh": "3×3×3, through Γ", "spin": "It was started with a moment, and the array's moments are all parallel. An edge's level is the two spins' mean.", "outcome": "It gives no free carriers.", "moment_bohr_magnetons": {"cell": 1.0, "in_the_dopant's_sphere": 0.42, "in_its_neighbours'": 0.28}, "undoped_gap_eV": 1.749, "gap_change_eV": 0.394, "conduction_edge": {"shift_eV": 0.384, "weight_kept_percent": 76, "on_the_dopant_percent": 3.2, "split_in_the_minority_spin_between": [{"shift_eV": -1.84, "weight_percent": 11}, {"shift_eV": 0.397, "weight_percent": 76}], "minority_spin_over_majority_eV": 0.026}, "valence_edge": {"shift_eV": -0.011, "weight_kept_percent": 67, "on_the_dopant_percent": 1.0, "split_in_the_minority_spin_between": [{"shift_eV": -0.158, "weight_percent": 8}, {"shift_eV": 0.001, "weight_percent": 84}], "minority_spin_over_majority_eV": 0.006}, "gap_between_the_cell's_filled_and_empty_bands_at_the_k_points_run_eV": 1.081, "conduction_band_at_the_level_that_one_electron_for_each_dopant_would_reach": {"slope_over_the_undoped_band's": 0.95, "with_only_the_seven_nearest_put_down_to_the_array": 0.94, "with_the_array's_own_slowing": 0.85, "weight_kept_percent": 85, "on_the_dopant_percent": 2.3, "mostly_in_its_shell": "p", "on_the_replaced_atom_when_undoped_percent": 1.8}, "scattering_potential_for_electrons_eV_ang3": 110.0, "impurity_bands_in_the_gap": [{"spin": "minority", "mean_eV": 0.15, "range_eV": [0.02, 0.19], "filled_percent": 100, "on_the_dopant_percent": 14, "on_its_neighbours_percent": 52, "can_hold_electrons": 1}, {"spin": "majority", "mean_eV": 0.87, "range_eV": [0.82, 0.9], "filled_percent": 100, "on_the_dopant_percent": 43, "on_its_neighbours_percent": 37, "can_hold_electrons": 1}, {"spin": "minority", "mean_eV": 2.04, "range_eV": [1.98, 2.07], "filled_percent": 0, "on_the_dopant_percent": 50, "on_its_neighbours_percent": 31, "can_hold_electrons": 1}], "dopant's_own_levels": [{"shell": "p", "lies": "in the gap", "spin": "majority", "mean_eV": 0.87, "range_eV": [0.82, 0.89], "filled_percent": 100, "on_the_dopant_percent": 43}, {"shell": "p", "lies": "in the gap", "spin": "minority", "mean_eV": 2.04, "range_eV": [1.98, 2.07], "filled_percent": 0, "on_the_dopant_percent": 50}, {"shell": "p", "lies": "in the conduction band", "spin": "majority", "mean_eV": 4.37, "range_eV": [4.13, 4.58], "filled_percent": 0, "on_the_dopant_percent": 35}], "energies_looked_at_eV": [-1.1, 5.6], "notes": ["The cell's own gap is narrower than that between these edges, since other states lie between them."]}, "TASK, a meta-GGA made for band gaps": {"k_mesh": "3×3×3, through Γ", "spin": "It was started with a moment, and the array's moments are all parallel. An edge's level is the two spins' mean.", "outcome": "It gives no free carriers.", "moment_bohr_magnetons": {"cell": 1.0, "in_the_dopant's_sphere": 0.45, "in_its_neighbours'": 0.28}, "undoped_gap_eV": 2.671, "gap_change_eV": 0.349, "conduction_edge": {"shift_eV": 0.34, "weight_kept_percent": 83, "on_the_dopant_percent": 1.9, "split_in_the_minority_spin_between": [{"shift_eV": -2.719, "weight_percent": 10}, {"shift_eV": 0.35, "weight_percent": 83}], "minority_spin_over_majority_eV": 0.02}, "valence_edge": {"shift_eV": -0.008, "weight_kept_percent": 74, "on_the_dopant_percent": 0.9, "split_in_the_minority_spin_between": [{"shift_eV": -0.175, "weight_percent": 8}, {"shift_eV": -0.004, "weight_percent": 74}, {"shift_eV": 0.056, "weight_percent": 11}], "minority_spin_over_majority_eV": 0.009}, "gap_between_the_cell's_filled_and_empty_bands_at_the_k_points_run_eV": 1.135, "conduction_band_at_the_level_that_one_electron_for_each_dopant_would_reach": {"slope_over_the_undoped_band's": 0.93, "with_only_the_seven_nearest_put_down_to_the_array": 0.92, "with_the_array's_own_slowing": 0.83, "weight_kept_percent": 84, "on_the_dopant_percent": 2.9, "mostly_in_its_shell": "p", "on_the_replaced_atom_when_undoped_percent": 2.1}, "scattering_potential_for_electrons_eV_ang3": 110.0, "impurity_bands_in_the_gap": [{"spin": "minority", "mean_eV": 0.16, "range_eV": [0.03, 0.2], "filled_percent": 100, "on_the_dopant_percent": 15, "on_its_neighbours_percent": 54, "can_hold_electrons": 1}, {"spin": "majority", "mean_eV": 0.91, "range_eV": [0.86, 0.94], "filled_percent": 100, "on_the_dopant_percent": 44, "on_its_neighbours_percent": 37, "can_hold_electrons": 1}, {"spin": "minority", "mean_eV": 2.12, "range_eV": [2.07, 2.15], "filled_percent": 0, "on_the_dopant_percent": 52, "on_its_neighbours_percent": 32, "can_hold_electrons": 1}], "dopant's_own_levels": [{"shell": "p", "lies": "in the gap", "spin": "majority", "mean_eV": 0.91, "range_eV": [0.86, 0.93], "filled_percent": 100, "on_the_dopant_percent": 44}, {"shell": "p", "lies": "in the gap", "spin": "minority", "mean_eV": 2.12, "range_eV": [2.07, 2.15], "filled_percent": 0, "on_the_dopant_percent": 52}, {"shell": "p", "lies": "in the conduction band", "spin": "majority", "mean_eV": 4.87, "range_eV": [4.71, 5.1], "filled_percent": 0, "on_the_dopant_percent": 39}, {"shell": "p", "lies": "in the conduction band", "spin": "minority", "mean_eV": 5.31, "range_eV": [5.21, 5.44], "filled_percent": 0, "on_the_dopant_percent": 38}], "energies_looked_at_eV": [-1.2, 6.5], "notes": ["The cell's own gap is narrower than that between these edges, since other states lie between them."]}, "LAK, a meta-GGA made for gaps and bonding": {"k_mesh": "3×3×3, through Γ", "spin": "It was started with a moment, and the array's moments are all parallel. An edge's level is the two spins' mean.", "outcome": "It gives no free carriers.", "moment_bohr_magnetons": {"cell": 1.0, "in_the_dopant's_sphere": 0.44, "in_its_neighbours'": 0.27}, "undoped_gap_eV": 1.981, "gap_change_eV": 0.384, "conduction_edge": {"shift_eV": 0.374, "weight_kept_percent": 78, "on_the_dopant_percent": 2.7, "split_in_the_minority_spin_between": [{"shift_eV": -2.011, "weight_percent": 12}, {"shift_eV": 0.385, "weight_percent": 78}], "minority_spin_over_majority_eV": 0.023}, "valence_edge": {"shift_eV": -0.01, "weight_kept_percent": 81, "on_the_dopant_percent": 0.5, "split_in_the_minority_spin_between": [{"shift_eV": -0.168, "weight_percent": 7}, {"shift_eV": -0.004, "weight_percent": 81}], "minority_spin_over_majority_eV": 0.01}, "gap_between_the_cell's_filled_and_empty_bands_at_the_k_points_run_eV": 1.358, "conduction_band_at_the_level_that_one_electron_for_each_dopant_would_reach": {"slope_over_the_undoped_band's": 0.95, "with_only_the_seven_nearest_put_down_to_the_array": 0.93, "with_the_array's_own_slowing": 0.84, "weight_kept_percent": 85, "on_the_dopant_percent": 2.5, "mostly_in_its_shell": "p", "on_the_replaced_atom_when_undoped_percent": 1.9}, "scattering_potential_for_electrons_eV_ang3": 100.0, "impurity_bands_in_the_gap": [{"spin": "minority", "mean_eV": 0.22, "range_eV": [0.03, 0.26], "filled_percent": 100, "on_the_dopant_percent": 16, "on_its_neighbours_percent": 54, "can_hold_electrons": 1}, {"spin": "majority", "mean_eV": 0.81, "range_eV": [0.77, 0.85], "filled_percent": 100, "on_the_dopant_percent": 42, "on_its_neighbours_percent": 37, "can_hold_electrons": 1}, {"spin": "minority", "mean_eV": 2.26, "range_eV": [2.2, 2.28], "filled_percent": 0, "on_the_dopant_percent": 52, "on_its_neighbours_percent": 30, "can_hold_electrons": 1}], "dopant's_own_levels": [{"shell": "p", "lies": "in the gap", "spin": "majority", "mean_eV": 0.81, "range_eV": [0.77, 0.84], "filled_percent": 100, "on_the_dopant_percent": 42}, {"shell": "p", "lies": "in the gap", "spin": "minority", "mean_eV": 2.26, "range_eV": [2.2, 2.28], "filled_percent": 0, "on_the_dopant_percent": 52}, {"shell": "p", "lies": "in the conduction band", "spin": "majority", "mean_eV": 4.5, "range_eV": [4.3, 4.75], "filled_percent": 0, "on_the_dopant_percent": 35}], "energies_looked_at_eV": [-1.1, 5.9], "notes": ["The cell's own gap is narrower than that between these edges, since other states lie between them."]}, "agreement": "The methods agree on the number of free carriers. At the undoped lattice the gap widens in HSE06, r²SCAN, TASK and LAK."}, "run_times": ["PBEsol relaxation of a doped cell in VASP, 12 runs (28 to 63 atoms): 50 to 838 s each on 8 vCPUs (AMD EPYC, Intel Xeon).", "r²SCAN relaxation of a doped cell in VASP, 7 runs (28 to 63 atoms): 184 to 9,775 s each on 32 vCPUs (AMD EPYC, Intel Xeon).", "r²SCAN relaxation of a doped cell in VASP, 5 runs (28 atoms): 1,490 to 2,658 s each on 16 vCPUs (AMD EPYC, Intel Xeon).", "r²SCAN bands of the doped cell in VASP (63 atoms): 1,194 s on 32 vCPUs (Intel Xeon).", "r²SCAN bands of the undoped cell in VASP (63 atoms): 956 s on 32 vCPUs (AMD EPYC).", "TASK bands of the doped cell in VASP (63 atoms): 1,289 s on 32 vCPUs (AMD EPYC).", "TASK bands of the undoped cell in VASP (63 atoms): 1,059 s on 32 vCPUs (AMD EPYC).", "LAK bands of the doped cell in VASP (63 atoms): 899 s on 32 vCPUs (AMD EPYC).", "LAK bands of the undoped cell in VASP (63 atoms): 660 s on 32 vCPUs (AMD EPYC).", "HSE06 bands of the doped cell in VASP (63 atoms): 9,261 s on 32 vCPUs (Intel Xeon).", "HSE06 bands of the undoped cell in VASP (63 atoms): 5,249 s on 32 vCPUs (AMD EPYC).", "r²SCAN stress of the doped cell in VASP (63 atoms): 1,657 s on 32 vCPUs (AMD EPYC).", "r²SCAN stress of the undoped cell in VASP (63 atoms): 613 s on 32 vCPUs (AMD EPYC)."]}